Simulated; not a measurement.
{"formula": "Sr2Au6In", "space_group": "P-3m1", "property": "Mössbauer parameters", "of": {"nucleus": "197Au"}, "method": {"name": "r²SCAN", "program": "dft", "known_error": "Those of linear gold(I) were 11 to 38% too small, and those of square-planar gold(III) up to 1.9 mm/s off, most of all where the measured one is near zero."}, "notes": ["Spin–orbit coupling is left out, which can move the gradients at and beside Au and In. In our tests it moved some heavy elements' by next to nothing, and Bi's in Bi₂Se₃ by over half.", "The line was fitted to shifts from −1.47 to +2.45 mm/s, so one outside that range may be further off."], "structure": {"cell": {"a": 6.367, "c": 5.849}, "sites": [["Sr", "2d", "1/3", "2/3", 0.1653], ["Au", "6i", 0.1844, 0.8156, 0.6736], ["In", "1a", 0, 0, 0]], "relaxed_in": "r²SCAN", "starting_structure": "a calculated one from the Alexandria database"}, "values": {"sites": {"Au": {"isomer_shift_mm_per_s": null, "quadrupole_splitting_mm_per_s": -1.06, "Vzz_1e21_V_per_m2": -9.76, "asymmetry": 0.37, "Vzz_axis": "at right angles to c"}}}, "ground_state": {"method": "r²SCAN", "program": "dft", "energy_above_hull_meV_per_atom": 21, "magnetic_order": "none"}, "notes_on_the_results": {"notes": ["The parameters are for atoms at rest. Velocities are for the γ ray of 77.3 keV. The splitting has the sign of eQVzz, for the ground level's tabulated quadrupole moment Q of +547 mb (Stone, IAEA, INDC(NDS)-0833, 2021).", "At Au the isomer shift comes out as +3.66 mm/s.", "By Löwdin's projections in the DFT code, Au's d orbitals hold 9.73 electrons, and dxy + dx²−y² − (dxz + dyz)/2 − dz² is 0.00, with z along the axis of Vzz. These counts move charge from anions to cations, so they compare only between sites with like neighbours, and to about 0.03 electron. A positive imbalance makes Vzz more positive, but uneven p orbitals, which aren't counted, often outweigh it.", "The isomer shift is against a source in Pt, from the density at the nucleus by a straight line that is fitted to the measured shifts of 12 sites. It misses those by nearly a fifth of their range, so the shift isn't given as a value."]}, "run_times": {"this_property": ["r²SCAN single point with electric field gradients (9 atoms, 2,250 k-points): 2.7 min on 4 vCPUs (Intel Xeon).", "r²SCAN single point with electric field gradients on a coarser k-mesh as a check (9 atoms, 1,125 k-points): 75 s on 4 vCPUs (Intel Xeon).", "r²SCAN single point (9 atoms, 486 k-points): 30 s on 4 vCPUs (AMD EPYC).", "Together these used 18 vCPU-minutes."]}}